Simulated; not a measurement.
{"formula": "Th2Ta6O19", "space_group": "P6_3/mcm", "property": "relaxed structure and formation energy", "method": {"name": "r²SCAN", "program": "our DFT code", "known_error": "On oxides and halides in our tests, it missed measured formation enthalpies by 0.07 eV per atom and volumes by 1% on average. Its competing phases and elements may have used any of our builds. Put on one zero, their energies agreed within 0.13 meV per atom in nine of ten, but about one magnetic run in fifty ended in another state."}, "notes": ["The values with spin–orbit coupling rest on a further run, with no atom moved. All the others leave it out. In our tests on ThN and ThTe, the coupling raised the formation energy by 0.01 eV per atom in our DFT code, but by 0.06 and 0.03 in VASP.", "The hull is built from a list of measured and predicted phases of these elements, in the same method. Most of those were relaxed by a learned potential and then loosely by DFT, which in a few left the potential's cell as it was.", "In our tests the cohesive energies of 22 transition metals missed by 0.4 eV per atom on average, and a compound carries its elements' errors in proportion.", "In our tests the cohesive energies of Th to Cm missed by up to 1 eV per atom.", "A label such as O1 counts that element's sites, in the structure's order.", "The formation energy is relative to fcc Th, bcc Ta and O₂ molecules.", "Our list of phases has no other structure of this formula, so none was compared.", "Thorium has no stable isotope, so this crystal is radioactive.", "In a wide-gap oxide of Ti, V, Nb, Ta, Mo or W, the gap in r²SCAN is typically 0 to 15% below the measured edge of absorption, by our tests."], "caution": "Some of these results are doubtful; see the notes after them.", "values": {"formation_energy_eV_per_atom": -3.316, "energy_above_hull_meV_per_atom": 33, "cohesive_energy_eV_per_atom": 7.52, "band_gap_eV": 3.78, "gap_is_direct": false, "least_direct_gap_eV": 3.95, "density_g_per_cm3": 8.71, "volume_Å3_per_atom": 13.08, "magnetic_order": "none", "formation_energy_with_spin_orbit_eV_per_atom": -3.313, "band_gap_with_spin_orbit_eV": 3.72, "least_direct_gap_with_spin_orbit_eV": 3.83, "dimensions_of_bonding": 3, "is_polar": false, "nearest_neighbours_Å": {"Ta–O": 1.91, "Th–O": 2.31}, "neighbours": {"Th": "8 O (6 at 2.31 and 2 at 2.92 Å)", "Ta": "7 O (6 at 1.91 to 2.09 and 1 at 2.64 Å) [distorted TaO₇ pentagonal bipyramid]", "O1": "2 Ta at 1.91 Å (157° apart)", "O2": "3 Ta at 2.09 Å and 1 Th at 2.92 Å", "O3": "3 Ta (2 at 1.96 and 1 at 2.64 Å, the nearest two 156° apart)", "O4": "1 Ta at 2.00 Å and 2 Th at 2.31 Å"}, "shortest_distances_of_other_pairs_Å": {"Ta–Ta": 3.6, "Th–Th": 3.68, "Th–Ta": 3.77}, "lowest_mixture_of_other_formulas": [{"formula": "ThTa2O7", "space_group": "C2/m", "share_of_atoms": 0.741, "formation_energy_eV_per_atom": -3.439, "structure_is_from": "the Materials Project"}, {"formula": "Ta2O5", "space_group": "C2/c", "share_of_atoms": 0.259, "formation_energy_eV_per_atom": -3.09, "structure_is_by_analogy": true}], "energy_above_that_mixture_meV_per_atom": 33}, "structure": {"cell": {"a": 6.378, "c": 20.058}, "sites": [["Th", "4d", "1/3", "2/3", 0], ["Ta", "12k", 0.3479, 0, 0.1567], ["O", "6g", 0.4068, 0, 0.25], ["O", "8h", "1/3", "2/3", 0.1458], ["O", "12k", 0.2376, 0, 0.6572], ["O", "12k", 0.3787, 0, 0.0577]], "relaxed_in": "r²SCAN", "before_relaxation": {"source": "a calculated one from the Materials Project", "space_group": "P6_3/mcm", "cell": {"a": 6.439, "c": 20.198}, "sites": [["Th", "4d", "1/3", "2/3", 0], ["Ta", "12k", 0.3471, 0, 0.1563], ["O", "6g", 0.403, 0, 0.25], ["O", "8h", "1/3", "2/3", 0.146], ["O", "12k", 0.2364, 0, 0.6565], ["O", "12k", 0.3808, 0, 0.0572]]}}, "notes_on_the_results": {"notes": ["A learned potential took the relaxation's first steps, and DFT finished it. Its relaxation looked for no distortion of lower symmetry, except any that an order of spins or orbitals brings. A separate calculation of its harmonic phonons, in the same method, gave an imaginary mode. That may mean that the crystal would distort at 0 K. These values are for the structure as given.", "Through its 8 O, Th shares edges with 3 Th and 6 Ta. Through its 7 O, Ta shares edges with 2 Th and 4 Ta, and corners with 3 Ta.", "The relaxed crystal is itself among the listed phases, one from the Materials Project, and the Materials Project or the COD lists a sample in its space group.", "No moments survive from a start with parallel spins.", "The band gap is indirect, from a point near k = (0.11, 0.08, 0) to K. The least direct gap lies at M. Here k is in the reciprocal axes of the conventional cell."]}, "run_times": {"relaxation_and_ground_state": ["The learned potential PET-MAD, first guess at the structure, which DFT may not use (54 atoms): 15 s on 4 vCPUs (Intel Xeon).", "Our DFT code, r²SCAN single point, 2 runs (54 atoms): 20 s (72 k-points) and 21 s (32 k-points, spin-polarised) on 16 vCPUs (AMD EPYC).", "Our DFT code, r²SCAN single point (54 atoms, 9 k-points): 15 s on 4 vCPUs (AMD EPYC).", "Our DFT code, r²SCAN relaxation (54 atoms, 32 k-points, 7 steps): 24 s on 16 vCPUs (AMD EPYC).", "Our DFT code, r²SCAN single point with band energies, 3 runs (54 atoms, 32 k-points): from 18 s (bands at 14 k-points) to 33 s (bands at 33 k-points) on 16 vCPUs (AMD EPYC), summing to 84 s.", "Our DFT code, r²SCAN+SOC single point with band energies (54 atoms, 9 k-points, bands at 10 k-points): 34 s on 16 vCPUs (AMD EPYC).", "Together these used 51 vCPU-minutes."]}}